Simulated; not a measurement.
{"formula": "C7H6CdN4S2", "space_group": "P2_1/c", "property": "spin–orbit splittings at the band edges", "method": {"name": "r²SCAN with spin–orbit coupling", "program": "dft", "known_error": "In our tests on 11 semiconductors with no atom heavier than tellurium, r²SCAN's split-off energies were typically 5% under the measured ones (in Carrier and Wei, arXiv:cond-mat/0403409), while its gaps are usually too narrow, and its spin splittings have had only one test against measurement (Sakano et al., arXiv:1205.3005)."}, "notes": ["The bands, and so the gap, were made self-consistent with spin–orbit coupling, with no atom moved.", "The crystal has an inversion, which with time reversal keeps every level twofold, so no band's spins are split.", "Coordinates of k are in the reciprocal axes of the conventional cell.", "The remaining notes are on the crystal's structure and ground state.", "The gap in r²SCAN+rVV10 is typically 20 to 30% too narrow, by our tests."], "structure": {"cell": {"a": 8.218, "b": 9.474, "c": 14.899, "beta": 119.24}, "sites": [["Cd", "4e", 0.2308, 0.2175, 0.3772], ["C", "4e", 0.1059, 0.2075, 0.5527], ["C", "4e", 0.1056, 0.2288, 0.6443], ["C", "4e", 0.1754, 0.5572, 0.2901], ["C", "4e", 0.334, 0.1261, 0.0996], ["C", "4e", 0.3348, 0.1025, 0.1927], ["C", "4e", 0.3241, 0.614, 0.9784], ["C", "4e", 0.4622, 0.5028, 0.7685], ["N", "4e", 0.2008, 0.0452, 0.8394], ["N", "4e", 0.2206, 0.1787, 0.2143], ["N", "4e", 0.2225, 0.2207, 0.0314], ["N", "4e", 0.2624, 0.5061, 0.9374], ["H", "4e", 0.0126, 0.1326, 0.4959], ["H", "4e", 0.0125, 0.1702, 0.6626], ["H", "4e", 0.406, 0.5411, 0.8168], ["H", "4e", 0.4275, 0.0682, 0.0809], ["H", "4e", 0.4022, 0.5461, 0.1821], ["H", "4e", 0.4838, 0.5919, 0.7291], ["S", "4e", 0.1484, 0.7009, 0.2238], ["S", "4e", 0.3994, 0.7331, 0.5331]], "relaxed_in": "r²SCAN+rVV10", "starting_structure": "a measured one from the Crystallography Open Database"}, "values": {"r²SCAN_gap_without_the_coupling_eV": 2.78, "r²SCAN_gap_with_the_coupling_eV": 2.77, "valence_top_at": "near k = (0.5, 0.17, 0)", "conduction_bottom_at": "near k = (0.08, 0.12, −0.25)", "valence_spin_splitting_meV": 0, "valence_spin_splitting_coefficient_α_eV_Å": 0, "conduction_spin_splitting_meV": 0, "conduction_spin_splitting_coefficient_α_eV_Å": 0}, "ground_state": {"method": "r²SCAN+rVV10", "program": "dft", "energy_above_hull_meV_per_atom": 240, "magnetic_order": "none"}, "notes_on_the_results": {"notes": ["Without the coupling, neither edge is a threefold level that lies clear of the other bands, so no split-off energy is given."]}, "run_times": {"this_property": ["r²SCAN single point, 2 runs (80 atoms): 13 s (12 k-points) and 23 s (40 k-points) on 16 vCPUs (AMD EPYC).", "r²SCAN single point with band energies, 2 runs (80 atoms, 12 k-points): 26 s (bands at 36 k-points) and 37 s (bands at 50 k-points) on 16 vCPUs (AMD EPYC).", "r²SCAN+SOC single point with band energies (80 atoms, 12 k-points, with a search for the band edges over many further k-points): 60 s on 16 vCPUs (AMD EPYC).", "Together these used 42 vCPU-minutes."]}}